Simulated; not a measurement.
{"material": "ZrO2 with Y on 6.25% of the cation sites and compensating vacancies on 1.56% of the O sites, with the dopants filling adjacent cation planes in turn, normal to the polar phase's c axis, stress-free", "wanted": "its permittivity, stiffness and piezoelectric constants", "series": ["ZrO2 with 2 Y on cation sites and 1 anion vacancy, in a cell of 32 formula units, stress-free: the dopants' arrangement changes", "ZrO2 with 2 X on cation sites and 1 anion vacancy, in a cell of 32 formula units, with the dopants filling adjacent cation planes in turn, normal to the polar phase's c axis, stress-free: the element X changes", "ZrO2 with 2n Y on cation sites and n anion vacancies, in a cell of 32 formula units, with the dopants filling adjacent cation planes in turn, normal to the polar phase's c axis, stress-free: the number n changes"], "method": "Plane-wave PAW DFT in our DFT code, at 0 K, in a neutral periodic cell of 32 formula units, Zr30Y2O63, with a smooth cutoff centred at 570 eV (510 in HSE06). Structures were searched with the learned potential PET-MAD, and relaxed on the forces of r²SCAN+rVV10. Vacancies and guest anions are on the lowest sites that a search of each stress-free phase found. The search for the tetragonal phase leans against forms in which Hf and Zr lose their eighth bond, so such a form can lie lower. The cell's edges are relaxed and its angles held, but for the monoclinic one. Values in r²SCAN, PBEsol, LDA and HSE06 are each relaxed again in that functional, on its own lattice. Gaps are between the last filled and the first empty level on four k-points that include Γ, after a search for lower electronic states. Optical permittivities and Born charges are by perturbation theory, on k-points that our DFT code refines. The ions' harmonic response, the stiffness and the Berry phases are by finite differences on the k-point (¼, ¼, ¼), and in HSE06 on those four points.", "definitions": "Permittivities are relative and at fixed strain, stiffnesses are at fixed field, and piezoelectric constants are the proper ones. All are those of one domain, with no part from moving walls, hopping defects or a change of phase. Axes 1, 2 and 3 are x, y and z, which lie along or near each cell's a, b and c. In the polar phase a is the long axis, and c points along the polarisation as counted from the fluorite structure. The tetragonal phase has a cell like the fluorite's, and its fourfold axis is that of its largest shift, which is usually a. d33f is along c, with the plane across it clamped. A mean is a third of the trace. The effective polar frequency is that at which one vibration with all the Born charges' strength would give the ions' part of the permittivity. The shifts are means along axis 3, for a field or a strain along it, and linearity is tested only there. Coordinations are Hoppe's effective ones.", "known_errors": ["Mean errors of r²SCAN+rVV10 against measurements at room temperature, with marks that were set beforehand: monoclinic and polar fluorites' static permittivity, 17% on 4 values (mark 25%); bulk yttria-stabilised zirconia's static permittivity, 21% on 4 values (mark 20%) and 44% on 1 change with doping, which misses; doped tetragonal and cubic films' static permittivity, 41% on 6 values (mark 25%), which misses; yttria-stabilised zirconia's optical permittivity, 9% on 1 value (mark 10%).", "For HfO2 and its alloys alone, the sizes were off by these amounts: static permittivity −31 to +145% (8 values).", "For ZrO2 and its alloys alone, the sizes were off by these amounts: static permittivity −11 to +27% (6 values); optical permittivity +9% (1 value).", "Laboratories differ by up to about half on these permittivities. Stiffnesses, piezoelectric constants, strained films and uncompensated vacancies weren't checked against measurements.", "Against denser k-meshes, in one or two doped cells, the semilocal permittivities, stiffnesses and e33 moved by 0.2% at most, and the shears' e by under 2%, but the one k-point splits tetragonal HfO2's two equal principal values by up to 6%.", "In 16 polar cells VASP, along our DFT code's patterns of shifts, differed on average by 2.9% in the ions' part of ε33, 3.7% in e33 and 0.6% in C33.", "In 3 doped hafnias, the standard deviation between two or three quasi-random arrangements was 0 to 2% in the monoclinic phase's mean static permittivity, 1 to 5% in the polar one's, 18 to 39% in the tetragonal one's and 7 to 43% in e33.", "In 5 doped zirconias, the standard deviation between two or three quasi-random arrangements was 0 to 1% in the monoclinic phase's mean static permittivity, 1 to 10% in the polar one's, 2 to 7% in the tetragonal one's and 3 to 32% in e33."], "phases": {"polar orthorhombic (Pca2₁)": {"mean_static_permittivity": {"r²SCAN+rVV10": 28.1, "r²SCAN": 28.9, "PBEsol": 29.7, "LDA": 28.9, "HSE06": 27.6}, "static_permittivity_11_22_33": {"r²SCAN+rVV10": [21.7, 28.7, 34.1], "r²SCAN": [22.1, 30.0, 34.7], "PBEsol": [23.0, 30.8, 35.4], "LDA": [21.9, 28.5, 36.5], "HSE06": [21.3, 28.6, 33.0]}, "mean_optical_permittivity": {"r²SCAN+rVV10": 4.97, "r²SCAN": 4.95, "PBEsol": 5.42, "LDA": 5.4, "HSE06": 4.61}, "e33_C_per_m2": {"r²SCAN+rVV10": -0.83, "r²SCAN": -0.65, "PBEsol": -0.71, "LDA": -0.77, "HSE06": -0.55}, "e31_C_per_m2": {"r²SCAN+rVV10": -0.66, "r²SCAN": -0.93, "PBEsol": -0.43, "LDA": 0.41, "HSE06": -0.99}, "e32_C_per_m2": {"r²SCAN+rVV10": -1.78, "r²SCAN": -1.73, "PBEsol": -1.62, "LDA": -1.56, "HSE06": -1.56}, "e15_C_per_m2": {"r²SCAN+rVV10": -0.06, "r²SCAN": -0.12, "PBEsol": -0.05, "LDA": 0.09, "HSE06": -0.14}, "e24_C_per_m2": {"r²SCAN+rVV10": 0.95, "r²SCAN": 0.99, "PBEsol": 1.02, "LDA": 1.02, "HSE06": 0.89}, "d33_pm_per_V": {"r²SCAN+rVV10": -0.5, "r²SCAN": 0.1, "PBEsol": -0.4, "LDA": -1.2, "HSE06": 0.3}, "d31_pm_per_V": {"r²SCAN+rVV10": 0.4, "r²SCAN": -0.9, "PBEsol": 1.1, "LDA": 4.4, "HSE06": -1.5}, "d32_pm_per_V": {"r²SCAN+rVV10": -4.6, "r²SCAN": -4.2, "PBEsol": -4.6, "LDA": -5.3, "HSE06": -3.6}, "d15_pm_per_V": {"r²SCAN+rVV10": -0.7, "r²SCAN": -1.8, "PBEsol": -0.6, "LDA": 1.5, "HSE06": -2.1}, "d24_pm_per_V": {"r²SCAN+rVV10": 13.0, "r²SCAN": 13.9, "PBEsol": 15.1, "LDA": 14.3, "HSE06": 12.0}, "d33f_pm_per_V": {"r²SCAN+rVV10": -2.0, "r²SCAN": -1.54, "PBEsol": -1.73, "LDA": -1.75, "HSE06": -1.21}, "C11_C22_C33_GPa": {"r²SCAN+rVV10": [347, 397, 398], "r²SCAN": [325, 394, 395], "PBEsol": [334, 384, 384], "LDA": [366, 410, 406], "HSE06": [323, 408, 408]}, "C23_C13_C12_GPa": {"r²SCAN+rVV10": [136, 111, 143], "r²SCAN": [134, 101, 132], "PBEsol": [135, 110, 142], "LDA": [147, 128, 163], "HSE06": [137, 97, 129]}, "C44_C55_C66_GPa": {"r²SCAN+rVV10": [75, 72, 104], "r²SCAN": [73, 67, 99], "PBEsol": [69, 67, 99], "LDA": [73, 73, 105], "HSE06": [76, 66, 100]}, "Hill_bulk_and_shear_moduli_GPa": {"r²SCAN+rVV10": [213, 97], "r²SCAN": [204, 94], "PBEsol": [207, 92], "LDA": [228, 97], "HSE06": [205, 96]}, "gap_eV": {"r²SCAN+rVV10": 4.05, "r²SCAN": 4.07, "PBEsol": 3.59, "LDA": 3.64, "HSE06": 5.2}, "lattice_constants_A": {"r²SCAN+rVV10": [5.262, 5.084, 5.118], "r²SCAN": [5.279, 5.094, 5.13], "PBEsol": [5.247, 5.073, 5.105], "LDA": [5.199, 5.04, 5.066], "HSE06": [5.261, 5.079, 5.114]}, "what_explains_them_in_r²SCAN+rVV10": {"volume_per_cation_site_A3": 34.23, "density_g_per_cm3": 5.947, "by_element": {"Y": {"coordination": 6.6, "bond_A": 2.273, "bader_charge_e": 2.24, "mean_born_charge_e": 3.97, "shift_against_O_pm_per_MV_per_cm": 1.63, "shift_against_O_pm_per_percent_of_strain": -0.77}, "Zr": {"coordination": 6.6, "bond_A": 2.144, "bader_charge_e": 2.69, "mean_born_charge_e": 5.35, "shift_against_O_pm_per_MV_per_cm": 1.26, "shift_against_O_pm_per_percent_of_strain": -0.74}, "O": {"coordination": 3.4, "bond_A": 2.149, "bader_charge_e": -1.35, "mean_born_charge_e": -2.68}}, "largest_shear_stress_that_the_held_shape_leaves_GPa": 0.5, "anions'_mean_polar_shift_A": 0.242, "vacancies'_and_guest_anions'_sites": [{"what": "anion vacancy", "bonded_sites": ["Y", "Zr", "Zr"], "nearest_dopant_A": 2.0}], "effective_polar_frequency_per_cm": 279, "ions'_part_of_the_permittivity_33": {"linear": 29.2, "between fields of ±1 MV/cm": 29.3}, "with_the_ions_clamped": {"e33_C_per_m2": 0.58, "C33_GPa": 429}, "ions'_part_of_e33_C_per_m2": {"linear": -1.42, "between strains of ±0.5%": -1.42}}}, "tetragonal (P4₂/nmc)": {"mean_static_permittivity": {"r²SCAN+rVV10": 40.5, "r²SCAN": 46.5, "PBEsol": 43.0, "LDA": 35.3, "HSE06": 43.0}, "static_permittivity's_principal_values": {"r²SCAN+rVV10": [20.7, 49.5, 51.3], "r²SCAN": [20.4, 57.9, 61.2], "PBEsol": [22.4, 52.5, 54.0], "LDA": [23.4, 40.5, 41.8], "HSE06": [20.7, 52.7, 55.7]}, "mean_optical_permittivity": {"r²SCAN+rVV10": 5.03, "r²SCAN": 5.0, "PBEsol": 5.5, "LDA": 5.51, "HSE06": 4.67}, "Hill_bulk_and_shear_moduli_GPa": {"r²SCAN+rVV10": [192, 79]}, "gap_eV": {"r²SCAN+rVV10": 4.46, "r²SCAN": 4.46, "PBEsol": 3.91, "LDA": 3.87, "HSE06": 5.6}, "lattice_constants_A": {"r²SCAN+rVV10": [5.185, 5.101, 5.097], "r²SCAN": [5.21, 5.112, 5.108], "PBEsol": [5.162, 5.088, 5.083], "LDA": [5.097, 5.052, 5.045], "HSE06": [5.184, 5.094, 5.09]}, "share_of_Hf_and_Zr_with_eight_bonds_of_those_that_vacancies_allow": {"r²SCAN+rVV10": 0.95, "r²SCAN": 0.95, "PBEsol": 0.95, "LDA": 0.99, "HSE06": 0.95}, "what_explains_them_in_r²SCAN+rVV10": {"volume_per_cation_site_A3": 33.7, "density_g_per_cm3": 6.04, "by_element": {"Y": {"coordination": 7.7, "bond_A": 2.318, "bader_charge_e": 2.26, "mean_born_charge_e": 4.01, "shift_against_O_pm_per_MV_per_cm": 1.37}, "Zr": {"coordination": 6.8, "bond_A": 2.159, "bader_charge_e": 2.7, "mean_born_charge_e": 5.42, "shift_against_O_pm_per_MV_per_cm": 1.76}, "O": {"coordination": 3.4, "bond_A": 2.166, "bader_charge_e": -1.36, "mean_born_charge_e": -2.71}}, "largest_shear_stress_that_the_held_shape_leaves_GPa": 0.6, "anions'_mean_tetragonal_shift_along_a_b_c_A": [0.22, 0.04, 0.0], "vacancies'_and_guest_anions'_sites": [{"what": "anion vacancy", "bonded_sites": ["Zr", "Zr", "Zr", "Zr"], "nearest_dopant_A": 4.2}], "effective_polar_frequency_per_cm": 228, "ions'_part_of_the_permittivity_33": {"linear": 44.5, "between fields of ±1 MV/cm": 44.5}}}, "monoclinic (P2₁/c)": {"mean_static_permittivity": {"r²SCAN+rVV10": 19.3, "r²SCAN": 19.7, "PBEsol": 20.2, "LDA": 19.0, "HSE06": 19.0}, "static_permittivity's_principal_values": {"r²SCAN+rVV10": [16.2, 20.0, 21.7], "r²SCAN": [16.7, 20.4, 22.1], "PBEsol": [17.0, 20.8, 22.7], "LDA": [16.0, 19.6, 21.5], "HSE06": [16.4, 19.4, 21.1]}, "mean_optical_permittivity": {"r²SCAN+rVV10": 4.79, "r²SCAN": 4.76, "PBEsol": 5.2, "LDA": 5.19, "HSE06": 4.43}, "Hill_bulk_and_shear_moduli_GPa": {"r²SCAN+rVV10": [180, 87]}, "gap_eV": {"r²SCAN+rVV10": 4.01, "r²SCAN": 4.1, "PBEsol": 3.63, "LDA": 3.56, "HSE06": 5.24}, "lattice_constants_A": {"r²SCAN+rVV10": [5.32, 5.16, 5.234], "r²SCAN": [5.35, 5.181, 5.231], "PBEsol": [5.317, 5.156, 5.217], "LDA": [5.265, 5.116, 5.186], "HSE06": [5.338, 5.175, 5.208]}, "what_explains_them_in_r²SCAN+rVV10": {"angles_deg": [90.0, 90.0, 99.4], "volume_per_cation_site_A3": 35.44, "density_g_per_cm3": 5.743, "by_element": {"Y": {"coordination": 5.9, "bond_A": 2.214, "bader_charge_e": 2.21, "mean_born_charge_e": 3.95, "shift_against_O_pm_per_MV_per_cm": 0.52}, "Zr": {"coordination": 6.7, "bond_A": 2.143, "bader_charge_e": 2.68, "mean_born_charge_e": 5.26, "shift_against_O_pm_per_MV_per_cm": 0.57}, "O": {"coordination": 3.4, "bond_A": 2.147, "bader_charge_e": -1.35, "mean_born_charge_e": -2.63}}, "vacancies'_and_guest_anions'_sites": [{"what": "anion vacancy", "bonded_sites": ["Y", "Y", "Zr"], "nearest_dopant_A": 2.1}], "effective_polar_frequency_per_cm": 345, "ions'_part_of_the_permittivity_33": {"linear": 15.1, "between fields of ±1 MV/cm": 15.2}}}}, "changes": {"from": "ZrO2 with Y on 6.25% of the cation sites and compensating vacancies on 1.56% of the O sites, stress-free", "the polar phase's mean static permittivity": {"r²SCAN+rVV10": 2.8, "r²SCAN": 2.9, "PBEsol": 3.2, "LDA": 3.9, "HSE06": 2.6, "methods_agree_on_the_sign": "yes"}, "the polar phase's e33, in C/m²": {"r²SCAN+rVV10": 0.69, "r²SCAN": 0.66, "PBEsol": 0.68, "LDA": 0.86, "HSE06": 0.65, "methods_agree_on_the_sign": "yes"}, "the polar phase's d33 with its plane clamped, in pm/V": {"r²SCAN+rVV10": 2.12, "r²SCAN": 1.98, "PBEsol": 2.17, "LDA": 2.65, "HSE06": 1.88, "methods_agree_on_the_sign": "yes"}, "the tetragonal phase's mean static permittivity": {"r²SCAN+rVV10": -0.4, "r²SCAN": -0.1, "PBEsol": -0.3, "LDA": -0.4, "HSE06": -0.4, "methods_agree_on_the_sign": "too close to tell"}, "the monoclinic phase's mean static permittivity": {"r²SCAN+rVV10": 0.0, "r²SCAN": 0.0, "PBEsol": 0.0, "LDA": 0.0, "HSE06": 0.0, "methods_agree_on_the_sign": "too close to tell"}}, "r²SCAN+rVV10_structure_of_the_polar_phase": {"cell_A": [[10.524, 0.0, 0.0], [0.0, 10.168, 0.0], [0.0, 0.0, 10.235]], "fractional_positions": {"Y": "0.9921 0.9965 0.9996; 0.2413 0.2601 0.9914", "Zr": "0.9834 0.9953 0.5006; 0.0132 0.7566 0.7499; 0.0127 0.7542 0.2465; 0.9857 0.4882 0.0021; 0.9829 0.4914 0.5011; 0.0107 0.2586 0.7507; 0.0233 0.2571 0.2544; 0.7661 0.9898 0.7484; 0.7655 0.9919 0.2509; 0.7415 0.7554 0.0005; 0.7336 0.7582 0.4968; 0.7644 0.4918 0.7507; 0.7656 0.4905 0.2520; 0.7331 0.2573 0.0024; 0.7330 0.2583 0.5012; 0.5041 0.9897 0.9887; 0.4823 0.9939 0.4971; 0.5155 0.7558 0.7457; 0.5114 0.7618 0.2451; 0.4875 0.4944 0.0005; 0.4841 0.4926 0.4997; 0.5115 0.2598 0.7538; 0.5130 0.2597 0.2553; 0.2618 0.9892 0.7517; 0.2470 0.9908 0.2593; 0.2375 0.7571 0.9953; 0.2327 0.7565 0.5000; 0.2650 0.4948 0.7488; 0.2644 0.4925 0.2511; 0.2342 0.2603 0.5087", "O": "0.8652 0.8530 0.8701; 0.8848 0.8581 0.6230; 0.8625 0.8578 0.3752; 0.8826 0.8511 0.1271; 0.9321 0.5891 0.8213; 0.8159 0.5923 0.5709; 0.9308 0.5894 0.3226; 0.8166 0.5863 0.0726; 0.8606 0.3560 0.8765; 0.8819 0.3578 0.6246; 0.8639 0.3557 0.3761; 0.8890 0.3504 0.1256; 0.9147 0.1007 0.8197; 0.8149 0.0919 0.5712; 0.9299 0.0927 0.3238; 0.8154 0.0981 0.0813; 0.6201 0.8873 0.8685; 0.6340 0.8934 0.6190; 0.6089 0.8928 0.3699; 0.6403 0.8925 0.1203; 0.6814 0.6550 0.8224; 0.5677 0.6571 0.5715; 0.6797 0.6597 0.3181; 0.5661 0.6643 0.0700; 0.6148 0.3912 0.8753; 0.6324 0.3910 0.6271; 0.6151 0.3947 0.3764; 0.6367 0.3918 0.1256; 0.6626 0.1447 0.8361; 0.5651 0.1561 0.5790; 0.6752 0.1552 0.3286; 0.5543 0.1577 0.0805; 0.3719 0.8591 0.8719; 0.3848 0.8587 0.6215; 0.3582 0.8573 0.3714; 0.3857 0.8961 0.1204; 0.4308 0.5989 0.8261; 0.3185 0.5938 0.5742; 0.4322 0.5958 0.3242; 0.3227 0.6003 0.0798; 0.3717 0.3705 0.8686; 0.3846 0.3588 0.6243; 0.3627 0.3592 0.3766; 0.3891 0.3622 0.1274; 0.4065 0.1099 0.8554; 0.3209 0.0966 0.5860; 0.4189 0.0968 0.3215; 0.1212 0.8849 0.8701; 0.1341 0.8938 0.6216; 0.1096 0.8903 0.3738; 0.1436 0.8754 0.1292; 0.1814 0.6557 0.8228; 0.0665 0.6575 0.5729; 0.1795 0.6547 0.3262; 0.0672 0.6551 0.0689; 0.1139 0.3916 0.8739; 0.1329 0.3953 0.6266; 0.1151 0.3910 0.3782; 0.1312 0.3961 0.1289; 0.1608 0.1433 0.8269; 0.0642 0.1599 0.5786; 0.1760 0.1505 0.3514; 0.1220 0.1302 0.1156"}}, "run_times": ["one phase's search with PET-MAD, and its r²SCAN+rVV10 relaxations in our DFT code, 6 runs (95 atoms): 489 to 1,573 s each on 8 vCPUs (AMD EPYC).", "r²SCAN+rVV10 relaxations and responses to fields and strains, for 3 phases, in our DFT code (95 atoms): 2,848 s on 16 vCPUs (AMD EPYC).", "the phases relaxed again in r²SCAN, in our DFT code, with steps from PET-MAD (95 atoms): 198 s on 8 vCPUs (AMD EPYC).", "r²SCAN relaxations and responses to fields and strains, for 3 phases, in our DFT code (95 atoms): 1,843 s on 16 vCPUs (AMD EPYC).", "the phases relaxed again in PBEsol, in our DFT code, with steps from PET-MAD (95 atoms): 147 s on 8 vCPUs (AMD EPYC).", "PBEsol relaxations and responses to fields and strains, for 3 phases, in our DFT code (95 atoms): 1,118 s on 16 vCPUs (AMD EPYC).", "the phases relaxed again in LDA, in our DFT code, with steps from PET-MAD (95 atoms): 201 s on 8 vCPUs (AMD EPYC).", "LDA relaxations and responses to fields and strains, for 3 phases, in our DFT code (95 atoms): 523 s on 16 vCPUs (AMD EPYC).", "HSE06 relaxations and responses to fields and strains, for 3 phases, in our DFT code (95 atoms): 347 s on one H200."]}